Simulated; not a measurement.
{"formula": "Ti4FeRu5", "space_group": "P4/mmm", "property": "electric field gradients and quadrupole couplings", "method": {"name": "r²SCAN", "program": "dft", "known_error": "In our tests on 74 crystals, none a known magnet or with a U, 83 quadrupole couplings lay typically 10% from the measured ones, but small ones can be far off, and in four salts with nearly degenerate d orbitals Fe's Mössbauer splittings were mostly 1.6 to 3 times too large."}, "notes": ["The gradients are for atoms at rest. Vzz is the tensor's principal value of largest size. A coupling is the size of eQVzz/h, for the isotope's tabulated quadrupole moment Q (Stone, IAEA, INDC(NDS)-0833, 2021). A site's number counts its element's sites in the structure's order.", "The gradients are those of the magnetic state, whose order, uneven filling of the orbitals or slight distortion can give a site a gradient or an asymmetry that the structure's symmetry forbids. Where it makes a site's atoms differ, the largest is given. An NQR line leaves out the hyperfine field of that order, which would split it.", "The remaining notes are on the crystal's structure and ground state.", "r²SCAN puts the magnetic metals Cr, Fe and Co too low in energy beside many of their compounds, so one that has been made can seem unstable, most of all where that element is among its competing phases.", "r²SCAN can give a metal moments that are too large, or that the real one lacks, and can choose the wrong order."], "caution": "Some of these results are doubtful; see the notes after them.", "values": {"sites": {"Ti1": {"Vzz_1e21_V_per_m2": 0.39, "asymmetry": 0.0, "Vzz_axis": "along c", "isotope": "49Ti", "quadrupole_coupling_size_MHz": 2.33, "highest_NQR_line_MHz": 0.499}, "Ti2": {"Vzz_1e21_V_per_m2": 0.1, "asymmetry": 0.0, "Vzz_axis": "along c", "isotope": "49Ti", "quadrupole_coupling_size_MHz": 0.6, "highest_NQR_line_MHz": 0.129}, "Fe": {"Vzz_1e21_V_per_m2": null}, "Ru1": {"Vzz_1e21_V_per_m2": null}, "Ru2": {"Vzz_1e21_V_per_m2": -1.77, "asymmetry": 0.0, "isotope": "101Ru", "quadrupole_coupling_size_MHz": 19.7, "highest_NQR_line_MHz": 5.91}, "Ru3": {"Vzz_1e21_V_per_m2": null}}}, "structure": {"cell": {"a": 3.06, "c": 15.16}, "sites": [["Ti", "2g", 0, 0, 0.194], ["Ti", "2g", 0, 0, 0.3979], ["Fe", "1a", 0, 0, 0], ["Ru", "1d", 0.5, 0.5, 0.5], ["Ru", "2h", 0.5, 0.5, 0.0974], ["Ru", "2h", 0.5, 0.5, 0.2985]], "relaxed_in": "r²SCAN", "starting_structure": "a calculated one from the Alexandria database"}, "ground_state": {"method": "r²SCAN", "program": "dft", "energy_above_hull_meV_per_atom": 8, "magnetic_order": "antiferromagnetic", "kind_of_order_is_decided_in_this_method": false}, "notes_on_the_results": {"notes": ["In 10²¹ V/m², Vzz comes out as −0.37 (asymmetry 0.00) at Fe, +0.03 (asymmetry 0.00) at Ru1 and +0.27 (asymmetry 0.00) at Ru3. That isn't given as a value, since it changes much with the k-points.", "At Ti1, a coarser mesh of k-points changes the gradient by 16%.", "At Ti2, a coarser mesh of k-points changes the gradient by 38%.", "At Ru2, a coarser mesh of k-points may change the gradient by up to a quarter, or by 0.04 × 10²¹ V/m² where it is small.", "The remaining notes are on the crystal's structure and ground state.", "The magnetic order is undecided, since the lowest states are too close to rank with confidence."]}, "run_times": {"this_property": ["r²SCAN single point with electric field gradients, 2 runs (20 atoms, spin-polarised): 71 s (324 k-points) and 1.7 min (900 k-points) on 16 vCPUs (AMD EPYC)."]}}